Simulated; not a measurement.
{"formula": "CuSO4", "space_group": "P-42c", "property": "Bader charges", "method": {"name": "r²SCAN+U (U = 3 eV on Cu), with Bader's analysis of the density", "program": "our DFT code", "known_error": "In our tests on over 100 crystals, our DFT code's and VASP's mean charges of an element differed by 0.01 e in the median, and by about 0.3 e at most, in perchlorates, where our DFT code's match a calculation with all the electrons."}, "notes": ["A Bader charge is not an oxidation state: in a salt it's usually smaller, and in an alloy it also counts how the atoms share the space.", "Our own script averages the atoms' charges, and gives any maximum of the density on a bond between two like atoms of a non-metal or metalloid to those atoms.", "The remaining notes are on the crystal's structure and ground state.", "In our tests on ten oxides and oxychlorides of divalent Cu, the gap in r²SCAN with a U missed measured ones by 0.4 eV on average, and was from 1.0 too narrow to 0.4 too wide.", "r²SCAN+U can choose the wrong magnetic order, or give one to a crystal that really has none."], "caution": "The crystal's structure or ground state is in some doubt; see the notes after the results.", "values": {"mean_charges_e": {"Cu": 1.28, "S": 4.05, "O": -1.33}, "mean_basin_volumes_Å3": {"Cu": 10.6, "S": 3.4, "O": 15.5}}, "structure": {"cell": {"a": 4.929, "c": 6.359}, "sites": [["Cu", "2e", 0, 0, 0], ["S", "2b", 0.5, 0, 0.25], ["O", "8n", 0.1751, 0.3238, 0.6177]], "relaxed_in": "r²SCAN+U (U = 3 eV on Cu)", "starting_structure": "a calculated one from the Alexandria database"}, "ground_state": {"method": "r²SCAN+U", "program": "our DFT code", "energy_above_hull_meV_per_atom": 114, "magnetic_order": "antiferromagnetic"}, "notes_on_the_results": {"notes": ["The remaining notes are on the crystal's structure and ground state.", "The crystal's relaxation moved far from the starting structure.", "The crystal lies 114 meV per atom above another structure of this formula, a measured one (COD 9009830) in space group Pnma."]}, "run_times": {"this_property": ["Our DFT code, r²SCAN+U single point with Bader charges (12 atoms, 256 k-points, spin-polarised): 91 s on 4 vCPUs (Intel Xeon)."]}}